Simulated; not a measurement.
{"formula": "Tl2Te3", "space_group": "Cc", "property": "relaxed structure and ground state", "method": {"name": "rVV10", "program": "VASP 6.6.1", "in_general": "The crystal is relaxed with density functional theory in VASP, a plane-wave PAW code, using rVV10, a nonlocal van der Waals functional, with spin. DFT starts from a learned potential's guess (PET-MAD or PET-OMat) where that lies near the starting structure, and from the starting structure too where the guess goes far. A few collinear magnetic orders are tried wherever a moment survives, and the relaxation keeps the starting symmetry unless such an order lowers it. All this is at 0 K, for perfectly ordered crystals, without zero-point energy, spin–orbit coupling or a Hubbard U. VASP gives the energies, forces and stresses, and our own optimiser moves the atoms and the cell, with the stress corrected for the finite cutoff.", "caveats": ["Spin–orbit coupling, which is left out, may narrow or close this gap. In our tests on 202 insulators with thallium, pooled over methods from PBE and r²SCAN to hybrids and G₀W₀, it took 0.15 eV off the gap in the median, and up to 1.0."]}, "structure": {"cell": {"a": 12.123, "b": 6.873, "c": 10.452, "beta": 122.55}, "sites": [["Tl", "4a", 0, 0.012, 0], ["Tl", "4a", 0.0734, 0.4164, 0.7407], ["Te", "4a", 0.2648, 0.2309, 0.5217], ["Te", "4a", 0.2842, 0.354, 0.1379], ["Te", "4a", 0.3276, 0.0478, 0.806]], "relaxed_in": "rVV10", "starting_structure": "a calculated one from the Materials Project", "before_relaxation": {"space_group": "Cc", "cell": {"a": 12.097, "b": 6.817, "c": 10.457, "beta": 122.33}, "sites": [["Tl", "4a", 0, 0.005, 0], ["Tl", "4a", 0.0784, 0.4161, 0.7489], ["Te", "4a", 0.2714, 0.2302, 0.5261], ["Te", "4a", 0.2907, 0.3603, 0.1401], ["Te", "4a", 0.3293, 0.0441, 0.7971]]}}, "values": {"volume_Å3_per_atom": 36.7, "density_g_per_cm3": 7.16, "formation_energy_eV_per_atom": -0.137, "band_gap_eV": 0.31, "least_direct_gap_eV": 0.57, "magnetic_order": "none"}, "notes_on_the_results": {"notes": ["Relaxed Tl₂Te₃: space group Cc, 10 atoms in the primitive cell, 36.70 Å³ per atom, 7.16 g/cm³", "Neighbours: Tl1 has 7 Te at 3.37 to 3.76 Å and 1 Tl at 3.66 Å [1 more Te at 4.18 Å]. Tl2 has 8 Te at 3.51 to 3.87 Å and 1 Tl at 3.66 Å [1 more Te at 4.24 Å]. Te1 has 3 Te (1 at 2.93, 1 at 3.06 and 1 at 3.34 Å) and 4 Tl at 3.46 to 3.83 Å. Te2 has 2 Te at 3.06 and 3.16 Å and 6 Tl at 3.37 to 3.76 Å. Te3 has 3 Te (1 at 2.93, 1 at 3.16 and 1 at 3.34 Å) and 5 Tl at 3.51 to 3.87 Å.", "DFT ends in this structure both from the starting structure and from a learned potential's guess.", "Formation energy: −0.137 eV per atom, from hcp Tl (space group P6_3/mmc) and trigonal Te (space group P3_121).", "Magnetism: no moments survive from a start with parallel spins.", "Band gap (rVV10): 0.31 eV, indirect, from a point near k = (0.42, 0, −0.6) to a point near k = (0, 0.4, 0). The least direct gap is 0.57 eV, at a point near k = (0.17, 0.54, −0.02). Spin–orbit coupling, which is left out, may narrow or close this gap. In our tests on 202 insulators with thallium, pooled over methods from PBE and r²SCAN to hybrids and G₀W₀, it took 0.15 eV off the gap in the median, and up to 1.0. Here k is in the reciprocal axes of the conventional cell."]}, "run_times": {"this_calculation": ["VASP, rVV10 single point, 2 runs (10 atoms, spin-polarised, light settings): 44 s (15 k-points) and 47 s (12 k-points) on 16 vCPUs (Intel Xeon).", "The learned potential PET-OMat, finite-difference Hessian to precondition DFT's relaxation, 4 runs (10 atoms): 9 to 10 s each on 4 vCPUs (Intel Xeon), summing to 37 s.", "VASP, rVV10 relaxation, 4 runs (10 atoms): from 2.7 min (12 k-points, 5 steps) to 8.7 min (36 k-points, 6 steps) on 16 vCPUs, summing to 23 min.", "VASP, rVV10 single point with band energies (10 atoms, 60 k-points, bands at 202 k-points): 5.1 min on 16 vCPUs (Intel Xeon).", "Together these used 7.8 vCPU-hours."]}}